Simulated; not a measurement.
{"step": "Al(CH3)I2* → Al(CH3)I* + I*", "face": "Mo(111)", "about": "Part of a network of reactions for the thermal atomic layer deposition of Mo on itself. The slab was cut from the crystal at rev-vdW-DF2's lattice (a = 3.149 Å), and is 9.7 Å thick, with its lowest 50% of atoms held. In rev-vdW-DF2 its surface energy is 8% above that of the lowest face that was tried, (110). In rev-vdW-DF2's tests of this slab with Cl, CO and an adatom, a finer k-mesh than the energies' moved an energy of adsorption by up to 0.03 eV (1.5%), a wider cell (where the site was the same) by 0.010 eV (0.6%), and more held layers by 0.06 eV (3.7%), where the percentages are of those energies' mean size.", "method": "Plane-wave PAW DFT in our DFT code. rev-vdW-DF2 made the structures and vibrations, from starts that learned potentials proposed, and r²SCAN+rVV10, optB88-vdW and RPBE are single points on those structures. optB88-vdW is close kin to rev-vdW-DF2, so their agreement shows little, and RPBE has no dispersion, so it binds large fragments too weakly. A star marks what is adsorbed. Each fragment is alone in its cell on a clean face, where a film that grows is crowded and rough. Energies are electronic, with no zero-point energy unless they say so. The slab is Mo84, with its lowest 42 atoms held, in a cell of 1.20 nm² by 25 Å, with a dipole correction. Its k-mesh is 2×2 shifted for structures and 3×3 shifted for energies, which are extrapolated from a Gaussian smearing of 0.2 eV. Each energy had a search for lower electronic states. rev-vdW-DF2's also tested for a magnet, and the other methods have spin only where it found one. Wavenumbers are with the slab held still, so by the reduced mass the stretch of a bond to one of its atoms is too low, by up to about half where that atom is much the lighter. Reactants and products are each at their lowest found, and apart, from runs that aren't among those timed here. Free molecules and solids were relaxed in rev-vdW-DF2 too, in cells and meshes of their own, and each method has one cutoff for them and the slab. Atoms count as bonded within 1.22 times the sum of their covalent radii plus 0.1 Å, and hollows of different stacking aren't told apart.", "search": "The learned potential PET-MAD began 18 scans and 40 guesses with the bonds half made, and refined the lowest, which it also tried at 24 other places. Another learned potential climbed from 32 copies of the lowest tops. DFT tried 2 of the lowest paths, and a lower one may exist. Moves between sites and conformers are taken to be faster than the step. One calculator jumped between all these structures, which is the likely cause of any warning on its trajectory's energy.", "known_errors": ["Against 15 barriers of small molecules on Ru, Rh, Ir and NiAl, derived from measurements (three are those of functionals that match molecular beams, one of them RPBE), the mean absolute error was 0.41 eV (46% of the mean size) in rev-vdW-DF2, 0.50 (55%) in r²SCAN+rVV10, 0.35 (39%) in optB88-vdW and 0.16 (18%) in RPBE. On average rev-vdW-DF2 put the 7 from the gas 0.56 eV (77%) too low, the 5 splittings on the surface 0.29 eV (31%) too low and the 3 recombinations 0.28 eV (22%) too high. In rev-vdW-DF2, 29 differences between them of over 0.2 eV (0.87 on average) were 58% off, and 86% had the right sign. So rev-vdW-DF2 missed our pass mark (0.2 eV and 25%, with differences under 50% off and 85% right in sign). RPBE met it. Trends between faces are barely tested. No measured case had a halogen, a precursor or a large ligand, or was on Mo or a silicide.", "In all 26 whole reactions that were checked against tabulated enthalpies (of metal halides, carbonyls and RuO₄), all four methods put the way from the gaseous precursor to the film too far uphill, by a mean 1.6 to 1.9 eV a molecule (47% to 57% of the mean size). Their spread doesn't show this error, and how it's shared among the steps is unknown.", "A random 162 steps were searched again on PET-MAD alone, about three times as hard and from another seed. In rev-vdW-DF2 its top was over 0.1 eV lower (about 14% of a typical barrier) in 24, and that much higher in 11. Only 10 of the lower ones were converged saddles that lead to the products, and those were at most 0.5 eV lower.", "As a test of the program alone, VASP made r²SCAN+rVV10 single points on the same structures for 1099 steps of smaller fragments without spin. Its barriers differed from our DFT code's by a mean 0.004 eV (0.6% of their mean size), and by at most 0.03."], "outcome": "The top is a saddle that was converged on DFT's forces, with a negative curvature along its mode. DFT relaxations from its two sides gave the structures before and after it. Those could stop at 0.05 eV/Å, so either may be a shelf and no true minimum.", "top_above_the_reactants_eV": {"rev-vdW-DF2": 0.07, "r²SCAN+rVV10": 0.09, "optB88-vdW": 0.05, "RPBE": 0.05, "range": "0.04 eV, of values near zero (0.04 eV without RPBE)"}, "top_above_the_free_molecule_eV": {"rev-vdW-DF2": -3.97, "r²SCAN+rVV10": -4.43, "optB88-vdW": -3.89, "RPBE": -2.74, "range": "1.69 eV, 45% of their mean size (0.54 eV without RPBE)", "signs": "agree"}, "reaction_energy_eV": {"rev-vdW-DF2": -0.56, "r²SCAN+rVV10": -0.65, "optB88-vdW": -0.54, "RPBE": -0.52, "range": "0.13 eV, 23% of their mean size (0.11 eV without RPBE)", "signs": "agree"}, "rates": {"about": "By transition-state theory, at kT/h over the highest in free energy of the top and the two sides, with no tunnelling, diffusion or count of equivalent paths. Where two fragments meet, a constant is per site, and is to be multiplied by both coverages. The adsorbate's atoms vibrate harmonically on a rigid slab, with imaginary modes and those under 50 cm⁻¹ raised to that, which understates the entropy of what is loosely bound.", "°C": [200, 300, 400], "forward": {"rev-vdW-DF2_zero_point_change_to_the_top_eV": 0.0, "rev-vdW-DF2_prefactor_over_the_top_at_300_°C_per_s": "1.4e+12", "log10_rate_constant_per_s": {"rev-vdW-DF2": [11.4, 11.5, 11.6], "r²SCAN+rVV10": [11.2, 11.4, 11.5], "optB88-vdW": [11.6, 11.7, 11.8], "RPBE": [11.6, 11.7, 11.7], "range": [0.4, 0.3, 0.3], "range_without_RPBE": [0.4, 0.3, 0.3]}}, "backward": {"rev-vdW-DF2_zero_point_change_to_the_top_eV": 0.0, "rev-vdW-DF2_prefactor_over_the_top_at_300_°C_per_s": "1.1e+12", "log10_rate_constant_per_s": {"rev-vdW-DF2": [5.2, 6.4, 7.3], "r²SCAN+rVV10": [4.1, 5.5, 6.5], "optB88-vdW": [5.7, 6.8, 7.6], "RPBE": [5.9, 7.0, 7.7], "range": [1.8, 1.5, 1.2], "range_without_RPBE": [1.6, 1.3, 1.1]}}, "from_the_gas": {"about": "Of an ideal gas that is trapped at every collision, and then either leaves or takes this step, on 15 sites a nm².", "collisions_per_site_and_s_at_10_Pa": [4700.0, 4300.0, 3900.0], "log10_chance_per_collision": {"rev-vdW-DF2": [0.0, 0.0, 0.0], "r²SCAN+rVV10": [0.0, 0.0, 0.0], "optB88-vdW": [0.0, 0.0, 0.0], "RPBE": [0.0, 0.0, 0.0], "range": [0.0, 0.0, 0.0], "range_without_RPBE": [0.0, 0.0, 0.0]}}}, "in_rev-vdW-DF2": {"apart": {"Al(CH3)I2*": "Al to 7 Mo; C to 1 Mo; I to 1 Mo (×2)", "Al(CH3)I*": "Al to 7 Mo; C to 1 Mo; I to 1 Mo", "I*": "I to 3 Mo"}, "along_the_path": {"before": {"eV_against_the_top_on_the_structures_mesh": -0.06, "parting_Al1–I6_Å": 3.04, "bonded": "Al to 7 Mo; C to 1 Mo; I to 1 Mo (×2)"}, "top": {"eV_against_the_top_on_the_structures_mesh": 0.0, "parting_Al1–I6_Å": 3.75, "bonded": "Al to 7 Mo; C to 1 Mo; I to 1 Mo (×2)"}, "after": {"eV_against_the_top_on_the_structures_mesh": -0.7, "parting_Al1–I6_Å": 5.01, "bonded": "Al to 7 Mo; C to 1 Mo; I to 3 Mo; I to 1 Mo"}}, "at_the_top": {"bonds_to_the_slab_Å": {"Al1–Mo(s)": [2.63, 2.67, 2.81, 2.85, 3.05, 3.07, 3.12], "C2–Mo(s)": [2.33], "I6–Mo(s)": [2.68], "I7–Mo(s)": [2.79]}, "own_bonds_Å": {"Al1–C2": 2.14, "C2–H3": 1.12, "C2–H4": 1.1, "C2–H5": 1.11, "Al1–I7": 2.8}, "bader_charge_e": -0.4, "bader_charges_e": {"Al1": 1.25, "C2": -0.73, "H3": 0.01, "H4": 0.03, "H5": 0.05, "I6": -0.45, "I7": -0.56}, "work_function_eV": {"clean": 4.27, "with_it": 4.45}, "d_band_centre_of_the_bonded_atoms_when_clean_eV": -0.17, "largest_move_of_a_slab_atom_Å": 0.14, "wavenumbers_cm-1": "28i 17 24 47 109 126 129 181 187 221 276 299 443 538 621 1176 1341 1378 2790 2916 2977", "structure_Å": "Al1 0.00 0.00 1.05; C2 1.64 -0.59 2.29; H3 2.30 -1.48 2.16; H4 2.19 0.23 2.79; H5 0.88 -0.96 3.00; I6 -2.15 -2.58 2.70; I7 -0.93 1.94 2.84; Mo(s) -0.07 0.03 -1.58; Mo(s) -2.55 0.50 -0.67; Mo(s) 0.74 -2.39 -0.70; Mo(s) 1.60 1.95 -0.70; Mo(s) -0.94 2.52 0.10; Mo(s) 2.47 -0.45 0.11; Mo(s) -1.78 -1.96 0.11"}}, "notes": ["No barrier was sought between the gas and its adsorbed state."], "run_times": ["a search for a fragment's poses with the learned potential PET-MAD (91 atoms): 747 s on 16 vCPUs (AMD EPYC).", "a search for a step's saddles with the learned potential PET-MAD (91 atoms): 1,038 s on 16 vCPUs (Intel Xeon).", "rev-vdW-DF2 search for a saddle and its ends in our DFT code, with the learned potential PET-MAD choosing the steps (91 atoms): 1,027 s on 16 vCPUs (AMD EPYC).", "rev-vdW-DF2 relaxation of a slab in our DFT code (84 atoms): 71 s on 16 vCPUs (Intel Xeon).", "rev-vdW-DF2 single point on a slab in our DFT code, with a search for lower electronic states, 3 runs (84 to 91 atoms): 55 to 929 s each on 16 vCPUs (AMD EPYC, Intel Xeon).", "r²SCAN+rVV10 single point on a slab in our DFT code, with a search for lower electronic states, 2 runs (84 to 91 atoms): 183 to 344 s each on 16 vCPUs (AMD EPYC, Intel Xeon).", "optB88-vdW single point on a slab in our DFT code, with a search for lower electronic states, 2 runs (84 to 91 atoms): 81 to 102 s each on 16 vCPUs (AMD EPYC, Intel Xeon).", "RPBE single point on a slab in our DFT code, with a search for lower electronic states, 2 runs (84 to 91 atoms): 135 to 168 s each on 16 vCPUs (Intel Xeon).", "searches for saddles and their ends with a learned potential, and not DFT (91 atoms): 28 s on one shared H100.", "rev-vdW-DF2 force constants of an adsorbate by finite differences in our DFT code, 2 runs (91 atoms): 515 to 626 s each on 16 vCPUs (AMD EPYC, Intel Xeon)."]}